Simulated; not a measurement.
{"formula": "HfTiCSb", "space_group": "P-3m1", "property": "Bader charges", "method": {"name": "r²SCAN, with Bader's analysis of the density", "program": "our DFT code", "known_error": "In our tests on over 100 crystals, our DFT code's and VASP's mean charges of an element differed by 0.01 e in the median, and by about 0.3 e at most, in perchlorates, where our DFT code's match a calculation with all the electrons."}, "notes": ["Sites are numbered by element in the order of the structure's list, and are given only where an element's atoms differ by 0.05 e or more.", "A Bader charge is not an oxidation state: in a salt it's usually smaller, and in an alloy it also counts how the atoms share the space.", "Our own script averages the atoms' charges, and gives any maximum of the density on a bond between two like atoms of a non-metal or metalloid to those atoms.", "Electrons between the atoms, as in an electride, count as an atom's unless the density has a maximum there.", "The values leave out spin–orbit coupling."], "structure": {"cell": {"a": 3.335, "c": 13.399}, "sites": [["Hf", "2d", "1/3", "2/3", 0.0908], ["Ti", "2d", "1/3", "2/3", 0.4209], ["C", "1a", 0, 0, 0], ["C", "1b", 0, 0, 0.5], ["Sb", "2d", "1/3", "2/3", 0.7382]], "relaxed_in": "r²SCAN", "starting_structure": "a calculated one from the Open Quantum Materials Database"}, "values": {"mean_charges_e": {"Hf": 1.67, "Ti": 1.51, "C": -2.18, "Sb": -1.0}, "charges_of_unlike_sites_e": {"C1": -2.27, "C2": -2.09}, "mean_basin_volumes_Å3": {"Hf": 13.2, "Ti": 9.9, "C": 14.5, "Sb": 26.9}}, "ground_state": {"method": "r²SCAN", "program": "our DFT code", "energy_above_hull_meV_per_atom": 41, "magnetic_order": "none"}, "run_times": {"this_property": ["Our DFT code, r²SCAN single point with Bader charges (8 atoms, 900 k-points): 36 s on 4 vCPUs (Intel Xeon)."]}}